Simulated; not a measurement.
{"formula": "Y8SnGe5", "space_group": "I-4", "property": "Bader charges", "method": {"name": "r²SCAN, with Bader's analysis of the density", "program": "our DFT code", "known_error": "In our tests on over 100 crystals, our DFT code's and VASP's mean charges of an element differed by 0.01 e in the median, and by about 0.3 e at most, in perchlorates, where our DFT code's match a calculation with all the electrons."}, "notes": ["A Bader charge is not an oxidation state: in a salt it's usually smaller, and in an alloy it also counts how the atoms share the space.", "Our own script averages the atoms' charges, and gives any maximum of the density on a bond between two like atoms of a non-metal or metalloid to those atoms.", "Electrons between the atoms, as in an electride, count as an atom's unless the density has a maximum there.", "The values leave out spin–orbit coupling."], "values": {"mean_charges_e": {"Y": 1.61, "Sn": -2.07, "Ge": -2.16}, "mean_basin_volumes_Å3": {"Y": 17.3, "Sn": 39.9, "Ge": 35.5}}, "structure": {"cell": {"a": 8.949, "c": 8.886}, "sites": [["Y", "8g", 0.0632, 0.1875, 0.3127], ["Y", "8g", 0.0682, 0.3235, 0.9379], ["Sn", "2a", 0, 0, 0], ["Ge", "2c", 0, 0.5, 0.25], ["Ge", "8g", 0.1263, 0.2508, 0.6254]], "relaxed_in": "r²SCAN", "starting_structure": "a calculated one from the Alexandria database"}, "ground_state": {"method": "r²SCAN", "program": "our DFT code", "energy_above_hull_meV_per_atom": 12, "magnetic_order": "none"}, "run_times": {"this_property": ["Our DFT code, r²SCAN single point with Bader charges (14 atoms, 256 k-points): 19 s on 16 vCPUs (AMD EPYC)."]}}